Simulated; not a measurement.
{"formula": "W7MoSe16", "space_group": "P-6m2", "property": "band gap's change with temperature", "method": {"name": "the non-adiabatic theory of Allen, Heine and Cardona, with r²SCAN's electrons and harmonic phonons from displaced atoms in a supercell", "program": "VASP 6.6.1, with our DFT code for the Born charges, the electronic permittivity and the expansion's effect on the gap; UPET 0.3.1 for the learned potentials; phonopy 4.13.0 to test the phonons; and our own scripts for the force constants, the longest polar waves, Fröhlich's estimate and the expansion", "known_error": "In our tests on tetrahedral group IV, III–V and II–VI semiconductors, 12 slopes near 300 K were typically 12% off measurement, mostly too gentle, and 15 zero-point shifts 40% off (most against the values in Miglio et al., arXiv:2011.12765), mostly too large in size, but other crystals may err far more: in LiH the method missed nearly all of the gap's measured fall from 0 to 300 K."}, "notes": ["Each shift, and each change of the cell, is from the static crystal, whose atoms are at rest. A band edge's shift is positive upward in energy. The edges' wave vectors are the ground state's, and a real or warm crystal may order its valleys otherwise. Excitons, spin–orbit coupling and the phonons' anharmonicity are left out.", "The thermal expansion is by the quasi-harmonic approximation to first order, in the learned potential PET-OMAD, on a structure that the potential relaxed and DFT didn't. Its strains are put on the cell that is given, and DFT gives their effect on the gap.", "That expansion may be far off, as the learned potential that gives it has no dispersion, which layers, chains and molecules need.", "The phonons were calculated in one supercell, of 72 atoms and with one wave vector for its electrons, and interpolated to a mesh of 12×12×6, with a correction for longer polar waves.", "With W, spin–orbit coupling can change an edge and its shift.", "The vibrations are calculated without rVV10, in the cell that was relaxed with it.", "In our tests on layered HfS₂ and MoSe₂, the gap's fall from 0 to 300 K at a fixed lattice was a fifth and a half of the measured one (PMC9502516 and PMC8978178), and the expansion made both misses larger.", "Fröhlich's binding, αħω, is what the field of the polar phonons alone would give a carrier at its band edge, and is only for comparison. Its mass is the square of the mean of √m over directions and over the edge's bands, a polar phonon's energy from the edge."], "caution": "Some of these results are doubtful; see the notes after them.", "values": {"slope_at_300_K_meV_per_K": null, "zero_point_shift_meV": null, "shift_at_300_K_meV": null, "change_from_0_to_300_K_meV": null, "band_gap_at_300_K_in_r²SCAN+rVV10_eV": null, "by_vibrations_at_a_fixed_lattice": {"slope_at_300_K_meV_per_K": -0.19, "zero_point_shift_meV": -27, "shift_at_300_K_meV": -65}, "valence_edge_at_a_fixed_lattice": {"slope_at_300_K_meV_per_K": 0.01, "zero_point_shift_meV": 3, "shift_at_300_K_meV": 5}, "conduction_edge_at_a_fixed_lattice": {"slope_at_300_K_meV_per_K": -0.18, "zero_point_shift_meV": -24, "shift_at_300_K_meV": -60}, "frohlich_coupling": {"hole": 0.02, "electron": 0.019}, "frohlich_binding_meV": {"hole": 1, "electron": 1}, "frohlich_mass_m_e": {"hole": 0.85, "electron": 0.72}, "mean_electronic_permittivity": 11.9, "mean_static_permittivity": 12.0, "mean_polar_phonon_meV": 33, "mean_phonon_meV": 24, "rms_displacement_along_one_axis_pm": {"Se": {"0 K": 3.6, "300 K": 7.4}, "Mo": {"0 K": 3.1, "300 K": 6.6}, "W": {"0 K": 2.7, "300 K": 6.6}}}, "structure": {"cell": {"a": 6.602, "c": 13.143}, "sites": [["W", "1a", 0, 0, 0], ["W", "3j", 0.5, 0.5, 0], ["W", "3k", 0.8327, 0.1673, 0.5], ["Mo", "1d", "1/3", "2/3", 0.5], ["Se", "2g", 0, 0, 0.3737], ["Se", "2h", "1/3", "2/3", 0.1267], ["Se", "6n", 0.5001, 0.4999, 0.3734], ["Se", "6n", 0.8333, 0.1667, 0.1267]], "relaxed_in": "r²SCAN+rVV10", "starting_structure": "an ordered model of a disordered alloy, made by putting other elements into a structure from the Materials Project or the Crystallography Open Database and relaxing it with the learned potential PET-OMat"}, "ground_state": {"method": "r²SCAN+rVV10", "program": "our DFT code", "energy_above_hull_meV_per_atom": 0, "band_gap_eV": 1.09, "band_gap_with_spin_orbit_eV": 1.02, "magnetic_order": "none"}, "notes_on_the_results": {"notes": ["The expansion changes the volume by +0.26% at 0 K and +0.79% at 300 K, by which temperature it has changed a by +0.21% and c by +0.36%.", "That would move the gap by +3 meV at 0 K and +14 meV at 300 K, with a slope of +0.040 meV/K.", "With that expansion the gap's shifts at 0 and 300 K would be −24 and −51 meV, with a slope of −0.146 meV/K. Those totals are too unsure to be among the values, and the shifts at a fixed lattice aren't those of a real crystal.", "Halving that mesh moves the shifts at 0 and 300 K by 1 and 1 meV, and the slope by 0.01 meV/K.", "The conduction edge's shift was taken 0.06 Å⁻¹ from it, at the nearest point that the sums' meshes hold, which makes it less sure.", "In VASP's runs for the vibrations, the gap between the wave vectors of the ground state's edges is 1.11 eV before any shift.", "The modes that slide and bend the layers are therefore rough, and so is the slope, which they feed.", "The remaining notes are on the crystal's structure and ground state.", "At its size, the gap in r²SCAN+rVV10 is typically 20 to 40% too narrow, by our tests, and can be under half the real one."]}, "run_times": {"this_property": ["Our DFT code, r²SCAN single point (24 atoms, 75 k-points): 29 s on 4 vCPUs (AMD EPYC).", "Our DFT code, r²SCAN DFPT permittivity and Born charges with their ground state (24 atoms, 75 k-points, 75-point k-mesh for the density and further k-points of its own for the field's response): 4.0 min on 4 vCPUs (AMD EPYC 9R45).", "The learned potential PET-OMAD, relaxation, and quasi-harmonic phonons in supercells (24-atom unit cell): 3.7 min on 4 vCPUs (AMD EPYC).", "Our DFT code, r²SCAN+rVV10 single point, 4 runs (24 atoms, 108 k-points): 15 to 18 s each on 16 vCPUs (AMD EPYC), summing to 68 s.", "Our DFT code, r²SCAN+rVV10 single point with band energies, 4 runs (24 atoms, 32 k-points, bands at 36 k-points): 28 to 33 s each on 16 vCPUs (AMD EPYC), summing to 2.0 min.", "Our DFT code, r²SCAN+rVV10 single point with band energies (24 atoms, 32 k-points, bands at 1 k-point): 25 s on 4 vCPUs (AMD EPYC)."]}}